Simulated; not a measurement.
{"formula": "Ag3Al5", "space_group": "Amm2", "property": "Bader charges", "method": {"name": "r²SCAN, with Bader's analysis of the density", "program": "our DFT code", "known_error": "In our tests on over 100 crystals, our DFT code's and VASP's mean charges of an element differed by 0.01 e in the median, and by about 0.3 e at most, in perchlorates, where our DFT code's match a calculation with all the electrons."}, "notes": ["Sites are numbered by element in the order of the structure's list, and are given only where an element's atoms differ by 0.05 e or more.", "A Bader charge is not an oxidation state: in a salt it's usually smaller, and in an alloy it also counts how the atoms share the space.", "Our own script averages the atoms' charges, and gives any maximum of the density on a bond between two like atoms of a non-metal or metalloid to those atoms.", "Electrons between the atoms, as in an electride, count as an atom's unless the density has a maximum there."], "caution": "The crystal's structure or ground state is in some doubt; see the notes after the results.", "structure": {"cell": {"a": 2.957, "b": 7.977, "c": 11.122}, "sites": [["Ag", "2a", 0, 0, 0], ["Ag", "4e", 0.5, 0.2445, 0.3653], ["Al", "2a", 0, 0, 0.2437], ["Al", "2a", 0, 0, 0.4987], ["Al", "2a", 0, 0, 0.745], ["Al", "4e", 0.5, 0.2502, 0.6173]], "relaxed_in": "r²SCAN", "starting_structure": "a calculated one from the Alexandria database"}, "values": {"mean_charges_e": {"Ag": -0.8, "Al": 0.48}, "charges_of_unlike_sites_e": {"Ag1": -0.71, "Ag2": -0.84, "Al1": 0.63, "Al2": 0.37, "Al3": 0.48, "Al4": 0.46}, "mean_basin_volumes_Å3": {"Ag": 20.3, "Al": 14.1}}, "ground_state": {"method": "r²SCAN", "program": "our DFT code", "energy_above_hull_meV_per_atom": 38, "magnetic_order": "none"}, "notes_on_the_results": {"notes": ["The remaining notes are on the crystal's structure and ground state.", "Another structure of this formula, one from Alexandria in space group Cm, lies 27 meV per atom below the crystal."]}, "run_times": {"this_property": ["Our DFT code, r²SCAN single point with Bader charges (8 atoms, 720 k-points): 51 s on 4 vCPUs (Intel Xeon)."]}}